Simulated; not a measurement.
{"formula": "LiThPt", "space_group": "P4/nmm", "property": "relaxed structure and formation energy", "method": {"name": "r²SCAN", "program": "our DFT code", "known_error": "On alloys and other crystals with few anions or none in our tests, it missed measured formation enthalpies by 0.05 eV per atom and volumes by 1.5% on average. Its competing phases and elements may have used any of our builds. Put on one zero, their energies agreed within 0.13 meV per atom in nine of ten, but about one magnetic run in fifty ended in another state."}, "notes": ["A learned potential took the relaxation's first steps, and DFT finished it. No distortion of lower symmetry was looked for, except any that an order of spins or orbitals brings, so the crystal may be unstable against one.", "The values with spin–orbit coupling rest on a further run, with no atom moved. All the others leave it out. In our tests on ThN and ThTe, the coupling raised the formation energy by 0.01 eV per atom in our DFT code, but by 0.06 and 0.03 in VASP.", "The hull is built from a list of measured and predicted phases of these elements, in the same method. Most of those were relaxed by a learned potential and then loosely by DFT, which in a few left the potential's cell as it was.", "In our tests the cohesive energies of 22 transition metals missed by 0.4 eV per atom on average, and a compound carries its elements' errors in proportion.", "In our tests the cohesive energies of Th to Cm missed by up to 1 eV per atom.", "The states at the Fermi level are averaged over about 0.1 eV.", "The formation energy is relative to bcc Li, fcc Th and fcc Pt.", "Thorium has no stable isotope, so this crystal is radioactive."], "caution": "Some of these results are doubtful; see the notes after them.", "structure": {"origin_choice": 2, "cell": {"a": 4.052, "c": 8.018}, "sites": [["Li", "2a", 0.75, 0.25, 0], ["Th", "2c", 0.25, 0.25, 0.3272], ["Pt", "2c", 0.25, 0.25, 0.7208]], "relaxed_in": "r²SCAN", "before_relaxation": {"source": "a guess, made by putting other elements into another crystal's structure, and relaxing or resizing it with learned potentials", "space_group": "P4/nmm", "origin_choice": 2, "cell": {"a": 4.075, "c": 7.939}, "sites": [["Li", "2a", 0.75, 0.25, 0], ["Th", "2c", 0.25, 0.25, 0.3337], ["Pt", "2c", 0.25, 0.25, 0.7214]]}}, "values": {"formation_energy_eV_per_atom": -0.909, "energy_above_hull_meV_per_atom": 0, "cohesive_energy_eV_per_atom": 5.31, "band_gap_eV": 0.0, "states_at_fermi_level_per_eV_per_atom": 0.39, "unenhanced_sommerfeld_coefficient_mJ_per_K2_per_mol_of_atoms": 0.92, "density_g_per_cm3": 10.95, "volume_Å3_per_atom": 21.94, "magnetic_order": "none", "formation_energy_with_spin_orbit_eV_per_atom": -0.901, "band_gap_with_spin_orbit_eV": 0.0, "states_at_fermi_level_with_spin_orbit_per_eV_per_atom": 0.4, "dimensions_of_bonding": 3, "is_polar": false, "nearest_neighbours_Å": {"Li–Li": 2.87, "Th–Pt": 2.89}, "neighbours": {"Li": "4 Li at 2.87 Å, 4 Pt at 3.02 Å and 4 Th at 3.31 Å [cuboctahedron]", "Th": "5 Pt (4 at 2.89 and 1 at 3.16 Å), 4 Li at 3.31 Å and 8 Th (4 at 3.99 and 4 at 4.05 Å)", "Pt": "5 Th (4 at 2.89 and 1 at 3.16 Å) and 4 Li at 3.02 Å"}, "lowest_mixture_of_other_formulas": [{"formula": "ThPt", "space_group": "Cmcm", "share_of_atoms": 0.667, "formation_energy_eV_per_atom": -1.308, "structure_is_from": "the Materials Project"}, {"formula": "Li", "share_of_atoms": 0.333}], "energy_above_that_mixture_meV_per_atom": -37}, "notes_on_the_results": {"notes": ["Learned potentials relaxed some other structures of this formula and put them higher, and DFT didn't calculate them, so one may still be lower. The nearest is in space group P2_1/m, and is estimated to lie about 30 meV per atom higher.", "The relaxed crystal is itself among the listed phases, one built by analogy with a form of LiBaPt.", "No lower state came from starting with parallel spins."]}, "run_times": {"relaxation_and_ground_state": ["The learned potential PET-MAD, first guess at the structure, which DFT may not use (6 atoms): 12 s on 4 vCPUs (AMD EPYC).", "Our DFT code, r²SCAN single point, 5 runs (6 atoms): from 7 s (216 k-points, light settings) to 24 s (648 k-points) on 4 vCPUs (Intel Xeon), summing to 76 s.", "Our DFT code, r²SCAN relaxation (6 atoms, 294 k-points, 5 steps): 14 s on 4 vCPUs (Intel Xeon).", "Our DFT code, r²SCAN single point with band energies (6 atoms, 384 k-points, bands at 160 k-points): 14 s on 4 vCPUs (Intel Xeon).", "Our DFT code, r²SCAN single point with density of states (6 atoms, 144 k-points, 1,152-point k-mesh for the density of states): 16 s on 4 vCPUs (Intel Xeon).", "Our DFT code, r²SCAN+SOC single point with density of states (6 atoms, 144 k-points, 1,152-point k-mesh for the density of states): 10 s on 16 vCPUs (Intel Xeon).", "Together these used 11 vCPU-minutes."]}}